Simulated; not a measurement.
{"formula": "Fe2Mo3O8", "space_group": "Cmc2_1", "property": "phonon spectrum", "method": {"name": "harmonic phonons by finite displacements in r²SCAN+U", "program": "Our DFT code for the forces and phonopy 4.13 for the dynamical matrices, with our own scripts for the force constants, their interpolation and the sums", "known_error": "In our tests of r²SCAN, 11 of 136 crystals with a measured structure had an imaginary mode, and in 7 crystals whose lowest mode was at 20i to 73i cm⁻¹, VASP's lay within 9 cm⁻¹ of it. Those tests had phonopy's usual interpolation, and not this one, which hasn't been tested against measurement. It's least sure for the softest sound waves, which it can make too stiff or too soft, above all in layers, chains or molecules."}, "notes": ["The force constants are from frozen waves at 6 distinct wavevectors, on a superlattice that is at least 11 Å across.", "The LO–TO splitting is from Born charges and ε∞ found by perturbation theory in our DFT code with PBEsol+U, on the crystal as relaxed in PBEsol+U, with a U of 3.5 eV on Fe and 4.38 eV on Mo, so the longitudinal modes and the highest frequency are less sure than the rest.", "The zone's boundary is listed only where a wave doubles the cell.", "A negative frequency is an imaginary one.", "Wavevectors q are in the reciprocal axes of the conventional cell. After ≡ comes the shortest equivalent one.", "The remaining notes are on the crystal's structure and ground state.", "A U works against bonds between atoms of Mo or W, and favours moments in their place. There are such bonds in this crystal, whose energy above the hull may therefore be much too high, unless the competing phases have them too.", "In our tests on oxides, the gap in r²SCAN with a U missed measured ones by 0.5 eV on average, and was about as often too wide as too narrow.", "r²SCAN+U can choose the wrong magnetic order, or give one to a crystal that really has none.", "With a U, an order of the d orbitals can distort a crystal far more than it really does."], "caution": "Some of these results are doubtful; see the notes after them.", "structure": {"cell": {"a": 5.778, "b": 10.014, "c": 10.13}, "sites": [["Fe", "4a", 0, 0.1684, 0], ["Fe", "4a", 0, 0.1685, 0.4403], ["Mo", "4a", 0, 0.3548, 0.7371], ["Mo", "8b", 0.2182, 0.4275, 0.2373], ["O", "4a", 0, 0.0152, 0.8528], ["O", "4a", 0, 0.1654, 0.6345], ["O", "4a", 0, 0.3333, 0.1218], ["O", "4a", 0, 0.4996, 0.3775], ["O", "8b", 0.2342, 0.2449, 0.8471], ["O", "8b", 0.2496, 0.0826, 0.1229]], "relaxed_in": "r²SCAN+U (U = 2.5 eV on Fe and 2.7 eV on Mo)", "starting_structure": "a measured one from the Crystallography Open Database"}, "values": {"has_imaginary_modes": true, "most_imaginary_frequency_cm-1": -55, "most_imaginary_at": "q = (1, 0, 0) ≡ (0, 1, 0)", "highest_frequency_cm-1": 824, "optical_frequencies_at_gamma_cm-1": [61, 62, 97, 121, 143, 144, 144, 150, 159, 175, 179, 182, 188, 195, 201, 204, 206, 214, 218, 222, 245, 250, 262, 266, 281, 292, 294, 310, 318, 322, 337, 342, 346, 363, 372, 380, 383, 398, 399, 409, 418, 431, 433, 433, 436, 437, 439, 447, 450, 453, 455, 459, 466, 467, 497, 499, 508, 508, 510, 538, 539, 544, 546, 552, 582, 636, 643, 718, 718, 725, 730, 735, 739, 787, 823], "frequencies_at_zone_boundary_cm-1": {"q = (1, 0, 0) ≡ (0, 1, 0)": [-55, 67, 94, 101, 108, 112, 121, 134, 136, 146, 161, 168, 170, 182, 186, 188, 199, 206, 214, 216, 224, 227, 235, 248, 254, 269, 272, 287, 289, 299, 300, 317, 322, 324, 340, 343, 380, 382, 388, 393, 402, 407, 407, 408, 411, 415, 423, 425, 426, 431, 439, 442, 453, 460, 460, 479, 490, 501, 505, 505, 516, 523, 526, 526, 556, 578, 586, 604, 609, 625, 718, 722, 724, 725, 758, 765, 778, 781], "q = (0, 0, 1/2)": [39, 39, 40, 40, 99, 99, 115, 115, 144, 144, 152, 152, 177, 177, 184, 184, 197, 197, 202, 202, 218, 218, 232, 232, 272, 272, 276, 276, 291, 291, 314, 314, 337, 337, 343, 343, 369, 369, 381, 381, 398, 398, 420, 420, 427, 427, 432, 432, 438, 438, 449, 449, 456, 456, 466, 466, 495, 495, 504, 504, 510, 510, 542, 542, 543, 543, 574, 574, 641, 641, 722, 722, 727, 727, 738, 738, 823, 823], "q = (1, 0, 1/2) ≡ (0, 1, 1/2)": [47, 47, 99, 99, 103, 103, 129, 129, 143, 143, 163, 163, 189, 189, 194, 194, 205, 205, 207, 207, 218, 218, 241, 241, 259, 259, 273, 273, 298, 298, 317, 317, 321, 321, 341, 341, 381, 381, 391, 391, 404, 404, 408, 408, 411, 411, 424, 424, 432, 432, 440, 440, 459, 459, 463, 463, 498, 498, 505, 505, 520, 520, 528, 528, 565, 565, 590, 590, 621, 621, 722, 722, 724, 724, 762, 762, 780, 780], "q = (1/2, 1/2, 1/2)": [87, 87, 105, 105, 118, 118, 131, 131, 148, 148, 160, 160, 184, 184, 191, 191, 199, 199, 220, 220, 231, 231, 243, 243, 261, 261, 275, 275, 299, 299, 315, 315, 324, 324, 331, 331, 378, 378, 390, 390, 402, 402, 408, 408, 416, 416, 424, 424, 432, 432, 440, 440, 456, 456, 477, 477, 500, 500, 505, 505, 517, 517, 539, 539, 559, 559, 585, 585, 617, 617, 717, 717, 724, 724, 760, 760, 779, 779], "q = (1/2, 1/2, 0)": [90, 94, 100, 109, 114, 116, 127, 139, 148, 154, 158, 159, 170, 183, 186, 190, 203, 206, 212, 212, 233, 241, 251, 252, 256, 266, 274, 275, 295, 295, 311, 314, 321, 322, 334, 340, 377, 377, 391, 391, 403, 406, 407, 408, 414, 419, 422, 428, 431, 435, 437, 439, 454, 457, 472, 484, 497, 501, 502, 507, 511, 523, 534, 539, 546, 580, 585, 594, 613, 620, 716, 719, 722, 725, 743, 771, 778, 779]}, "dispersion_cm-1": {"(ζ, 0, 0)": {"ζ = 0": [0, 0, 0, 61, 62, 112, 121, 143, 144, 144, 150, 159, 175, 179, 181, 189, 195, 201, 204, 207, 214, 222, 223, 245, 250, 262, 266, 281, 294, 310, 317, 318, 322, 337, 344, 346, 363, 372, 379, 383, 398, 399, 409, 431, 431, 433, 433, 436, 439, 445, 450, 453, 455, 459, 466, 467, 496, 497, 508, 508, 510, 523, 538, 539, 546, 552, 573, 582, 636, 643, 718, 725, 730, 735, 738, 739, 787, 823], "ζ = 1/2*": [81, 96, 103, 119, 120, 133, 133, 136, 147, 149, 162, 167, 169, 178, 179, 193, 194, 203, 210, 225, 233, 234, 242, 250, 251, 263, 276, 284, 289, 295, 300, 321, 332, 335, 340, 350, 364, 367, 390, 391, 394, 401, 408, 411, 418, 419, 423, 428, 431, 433, 440, 441, 453, 458, 483, 488, 499, 502, 502, 506, 511, 518, 535, 539, 556, 566, 586, 587, 608, 622, 716, 721, 722, 725, 742, 766, 776, 784], "ζ = 1": [-55, 67, 94, 101, 108, 112, 121, 134, 136, 146, 161, 168, 170, 182, 186, 188, 199, 206, 214, 216, 224, 227, 235, 248, 254, 269, 272, 287, 289, 299, 300, 317, 322, 324, 340, 343, 380, 382, 388, 393, 402, 407, 407, 408, 411, 415, 423, 425, 426, 431, 439, 442, 453, 460, 460, 479, 490, 501, 505, 505, 516, 523, 526, 526, 556, 578, 586, 604, 609, 625, 718, 722, 724, 725, 758, 765, 778, 781]}, "(0, ζ, 0)": {"ζ = 0": [0, 0, 0, 61, 62, 97, 121, 143, 144, 144, 150, 159, 175, 179, 181, 190, 195, 201, 206, 206, 214, 218, 222, 245, 250, 262, 266, 290, 292, 294, 318, 322, 322, 342, 342, 346, 363, 372, 379, 383, 398, 399, 409, 418, 431, 433, 435, 437, 439, 447, 450, 450, 453, 455, 459, 466, 496, 499, 500, 508, 510, 532, 538, 539, 544, 552, 569, 583, 636, 643, 718, 725, 730, 735, 739, 747, 787, 823], "ζ = 1/2*": [47, 48, 74, 81, 110, 113, 120, 121, 150, 155, 158, 161, 170, 178, 183, 191, 194, 194, 199, 208, 215, 216, 228, 246, 247, 256, 281, 284, 295, 305, 312, 323, 333, 337, 342, 344, 368, 369, 386, 388, 398, 404, 408, 418, 421, 426, 428, 428, 433, 437, 444, 449, 451, 457, 466, 469, 495, 497, 505, 506, 515, 527, 530, 535, 553, 558, 578, 592, 621, 637, 717, 726, 730, 732, 742, 752, 782, 806], "ζ = 1": [-55, 67, 94, 101, 108, 112, 121, 134, 136, 146, 161, 168, 170, 182, 186, 188, 199, 206, 214, 216, 224, 227, 235, 248, 254, 269, 272, 287, 289, 299, 300, 317, 322, 324, 340, 343, 380, 382, 388, 393, 402, 407, 407, 408, 411, 415, 423, 425, 426, 431, 439, 442, 453, 460, 460, 479, 490, 501, 505, 505, 516, 523, 526, 526, 556, 578, 586, 604, 609, 625, 718, 722, 724, 725, 758, 765, 778, 781]}, "(0, 0, ζ)": {"ζ = 0": [0, 0, 0, 61, 62, 97, 121, 143, 144, 144, 150, 159, 175, 179, 182, 189, 195, 201, 204, 206, 215, 218, 222, 245, 250, 266, 281, 291, 292, 294, 310, 318, 322, 337, 342, 346, 363, 374, 379, 383, 398, 399, 409, 418, 431, 433, 433, 436, 437, 440, 447, 450, 455, 459, 466, 467, 491, 497, 499, 508, 508, 511, 539, 541, 544, 546, 566, 582, 636, 645, 718, 718, 725, 735, 737, 739, 819, 823], "ζ = 1/4*": [21, 21, 50, 55, 56, 103, 121, 136, 144, 144, 146, 156, 175, 179, 182, 187, 195, 202, 202, 203, 216, 220, 223, 241, 260, 267, 278, 287, 291, 292, 311, 317, 328, 339, 341, 346, 365, 373, 380, 383, 398, 399, 412, 420, 431, 431, 432, 433, 437, 439, 448, 450, 455, 458, 466, 467, 493, 497, 501, 507, 509, 511, 540, 542, 544, 545, 569, 580, 637, 644, 719, 721, 724, 732, 737, 739, 820, 824], "ζ = 1/2": [39, 39, 40, 40, 99, 99, 115, 115, 144, 144, 152, 152, 177, 177, 184, 184, 197, 197, 202, 202, 218, 218, 232, 232, 272, 272, 276, 276, 291, 291, 314, 314, 337, 337, 343, 343, 369, 369, 381, 381, 398, 398, 420, 420, 427, 427, 432, 432, 438, 438, 449, 449, 456, 456, 466, 466, 495, 495, 504, 504, 510, 510, 542, 542, 543, 543, 574, 574, 641, 641, 722, 722, 727, 727, 738, 738, 823, 823]}}, "density_of_states": {"bin_width_cm-1": 50, "percent_of_modes": [0, 4, 7, 10, 8, 7, 8, 6, 14, 7, 9, 5, 3, 0, 6, 3, 0], "percent_imaginary": "<0.1"}, "mean_frequency_cm-1": null, "zero_point_energy_meV_per_atom": null, "vibrational_entropy_J_per_K_mol_atoms": null, "isochoric_heat_capacity_J_per_K_mol_atoms": null}, "measured": ["Measured on Fe2Mo3O8 (P63mc): highest zone-centre phonon 782 cm⁻¹ (5 K, infrared reflectivity)."], "ground_state": {"method": "r²SCAN+U", "program": "our DFT code", "energy_above_hull_meV_per_atom": 94, "magnetic_order": "antiferromagnetic"}, "notes_on_the_results": {"notes": ["For the interpolation, each force constant, apart from the dipoles' part, which is summed by Ewald's method, is shared among its pair's periodic images, with weights that fall as the seventh power of their distance, and the shares are then adjusted to meet Born and Huang's conditions of rotational invariance and zero stress. That leaves the modes at the superlattice's own wavevectors as they were calculated.", "There are imaginary modes at 1 of the 6 wavevectors that were calculated. The lowest calculated mode is 55i cm⁻¹ at the zone-boundary point q = (1, 0, 0) ≡ (0, 1, 0). It has 55% of its kinetic energy on O, 33% on Fe and 12% on Mo. O moves furthest. So the crystal would distort at 0 K, unless zero-point motion prevents it. Heat can make such a structure stable, which harmonic phonons can't show.", "The optical frequencies at Γ are without the shift of the longitudinal modes, which takes none above the highest.", "The sums over the modes don't count as values, since they need every mode to be real. With every imaginary mode taken as a real one of the same size, the sums over the zone give a mean frequency of 380 cm⁻¹, a zero-point energy of 70.6 meV per atom, and at 298 K an entropy of 17.4 and a heat capacity of 18.6 J/(K·mol of atoms). The lowest gap in the spectrum runs from 350 to 361 cm⁻¹.", "The forces are those of its calculated antiferromagnetic order at 0 K.", "Its d or f orbitals are ordered, and how its modes split depends on which of their states the search found.", "The dispersion's lines are in the reciprocal axes of the conventional cell, and run from Γ up to the wave that doubles the primitive cell. A point with * is interpolated, which is least sure for the lowest branches, and can make a real mode imaginary, or an imaginary one real. At ζ = 0 the longitudinal modes have their shift for that direction.", "The remaining notes are on the crystal's structure and ground state.", "The crystal's structure is within 0.1 Å of space group P6_3mc.", "The crystal's relaxation began in space group P6_3mc with 26 atoms in the primitive cell, and didn't keep that symmetry.", "Started from a learned potential's guess instead, DFT relaxes the crystal into another form, with space group Cmc2_1 and 12.08 Å³ per atom, which is 5 meV per atom lower, and which the energy above the hull doesn't count."]}, "run_times": {"this_property": ["Our DFT code, r²SCAN+U single point, 194 runs (spin-polarised): from 2.3 min (26 atoms, 128 k-points) to 35 min (52 atoms, 64 k-points) on 16 vCPUs, summing to 40 h.", "Our DFT code, PBEsol+U single point, 2 runs (26 atoms, 32 k-points, spin-polarised): 82 s to 1.9 min each on 4 vCPUs (AMD EPYC).", "Our DFT code, PBEsol+U search for the lowest filling of the orbitals (26 atoms, 12 k-points, spin-polarised, light settings): 5.8 min on 4 vCPUs (AMD EPYC).", "Our DFT code, PBEsol+U relaxation, 2 runs (26 atoms, spin-polarised): 52 s (144 k-points, 2 steps) and 85 s (32 k-points, 9 steps) on 16 vCPUs (AMD EPYC).", "Our DFT code, PBEsol+U single point with band energies, 3 runs (26 atoms, 144 k-points, spin-polarised): from 39 s (bands at 9 k-points) to 57 s (bands at 74 k-points) on 16 vCPUs (AMD EPYC), summing to 2.3 min.", "Our DFT code, PBEsol+U DFPT permittivity and Born charges with their ground state (26 atoms, 48 k-points, 192-point k-mesh for the field's response in a reduced basis, spin-polarised): 11 min on 16 vCPUs (AMD EPYC).", "phonopy, phonon spectrum and thermal properties from given force constants (26 atoms): 25 s on 4 vCPUs (Intel Xeon).", "phonopy, phonon spectrum and thermal properties from given force constants (26 atoms): 1.8 min on 1 vCPU (Intel Xeon).", "phonopy, phonon density of states from given force constants (26 atoms): 31 s on 1 vCPU (Intel Xeon).", "phonopy, phonon dispersion from given force constants (26 atoms): 2 s on 1 vCPU (Intel Xeon).", "Together these used 639 vCPU-hours."]}}